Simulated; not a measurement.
{"formula": "Y3Al5O12", "space_group": "Ia-3d", "property": "sound speeds, the Debye temperature, and rough estimates of the thermal conductivity", "method": {"name": "Christoffel's equation for sound, starting from the crystal as relaxed in rVV10", "program": "VASP 6.6.1", "run_in": "rVV10", "by_quantity": ["Debye temperature, longitudinal speed of sound, transverse speed of sound: rVV10, from the elastic constants"], "in_general": "The elastic constants, from strained cells in the ground state's own method, give the speeds and the Debye temperature. Cahill's model gives the conductivity of a glass, and Slack's formula a rough one for the crystal, with no scattering calculated and the anharmonicity guessed from Poisson's ratio. In our test on 51 measured crystals, with r²SCAN's elastic constants, Slack's was typically off by a factor of 2.6, either way. The ground state's own program gives the stresses. Our own scripts fit the elastic constants to them, and apply the published formulas."}, "values": {"longitudinal_sound_speed_of_a_polycrystal_in_km/s": 8.39, "shear_sound_speed_of_a_polycrystal_in_km/s": 4.86, "Debye_mean_of_the_sound_speeds_in_km/s": 5.39, "highest_sound_speed_in_any_direction_in_km/s": 8.42, "lowest_sound_speed_in_any_direction_in_km/s": 4.81, "acoustic_impedance_of_a_polycrystal_in_MRayl": 37.0, "Debye_temperature_from_the_elastic_constants_in_K": 718, "least_lattice_thermal_conductivity_at_300_K_by_Cahill's_model_in_W/(m_K)": 1.47, "lattice_thermal_conductivity_at_300_K_by_Slack's_formula_in_W/(m_K)": 6.3}, "structure": {"cell": {"a": 12.141}, "sites": [["Y", "24c", 0.125, 0, 0.25], ["Al", "16a", 0, 0, 0], ["Al", "24d", 0.375, 0, 0.25], ["O", "96h", 0.0305, 0.0506, 0.649]], "relaxed_in": "rVV10", "starting_structure": "a measured one from the Crystallography Open Database"}, "notes_on_the_results": {"notes": ["Sound, from the elastic constants by VASP's rVV10: in a polycrystal 8.39 km/s lengthwise and 4.86 in shear, from a bulk modulus of 172 GPa, a shear modulus of 104 GPa and a density of 4.41 g/cm³. Its acoustic impedance is 37.0 MRayl.", "The three waves' speeds in km/s are 8.35, 4.89 and 4.89 along a. Over all directions they range from 4.81 to 8.42.", "Debye temperature: 718 K, from a mean speed of 5.39 km/s, which is over the single crystal's directions and weights the slowest waves most.", "Cahill's model gives 1.47 W/(m K) at 300 K for the conductivity that its lattice would have as a glass, which is roughly the least that it could have.", "Slack's formula gives 6.3 W/(m K) at 300 K, for 80 atoms in the primitive cell and a Grüneisen parameter of 1.49, which is only guessed from Poisson's ratio, 0.25. No scattering of phonons was calculated."]}, "run_times": {"this_calculation": ["The learned potential PET-OMat, finite-difference Hessian to precondition DFT's relaxation, 2 runs (80 atoms): 34 to 35 s each on 4 vCPUs (AMD EPYC).", "VASP, rVV10 relaxation in a fixed cell for the elastic constants, 2 runs (80 atoms, 3×3×3 k-mesh): 48 min (4 steps) and 70 min (5 steps) on 32 vCPUs.", "Together these used 63 vCPU-hours."]}}